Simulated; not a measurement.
{"formula": "Sn3Ge", "space_group": "P-4m2", "property": "Mössbauer parameters", "of": {"nucleus": "119Sn"}, "method": {"name": "r²SCAN", "program": "dft", "known_error": "In our tests its isomer shifts missed 27 measured ones by 0.12 mm/s on average, and its splittings were typically a quarter off, and too large for tin(II)."}, "notes": ["The parameters are for atoms at rest. Velocities are for the γ ray of 23.87 keV. The splitting has the sign of eQVzz, for the excited level's tabulated quadrupole moment Q of −132 mb (Stone, IAEA, INDC(NDS)-0833, 2021). A site's number counts its element's sites in the structure's order.", "The isomer shift is against CaSnO₃ or SnO₂, from the density at the nucleus by a straight line that is fitted to the measured shifts of 27 sites. How well it ranks similar crystals hasn't been tested.", "Spin–orbit coupling is left out, which can move the gradients at and beside Sn. In our tests it moved some heavy elements' by next to nothing, and Bi's in Bi₂Se₃ by over half.", "The remaining notes are on the crystal's structure and ground state.", "r²SCAN puts grey tin, the reference for Sn, about 0.1 eV per atom too far below white tin, the metal (against the real difference in Mehl et al., arXiv:2010.07168). So a metal's formation energy can be about 0.1 eV too high for each Sn atom, as our fit to measured intermetallics also finds, with a wide scatter. That changes its energy above the hull only where elemental Sn is a competing phase."], "structure": {"cell": {"a": 4.486, "c": 6.37}, "sites": [["Sn", "1a", 0, 0, 0], ["Sn", "2g", 0, 0.5, 0.266], ["Ge", "1c", 0.5, 0.5, 0.5]], "relaxed_in": "r²SCAN", "starting_structure": "an ordered model of a disordered alloy, made by putting other elements into a structure from the Materials Project or the Crystallography Open Database and relaxing it with the learned potential PET-OMat"}, "values": {"sites": {"Sn1": {"isomer_shift_mm_per_s": 1.96, "quadrupole_splitting_mm_per_s": -0.03, "Vzz_1e21_V_per_m2": 0.34, "asymmetry": 0, "Vzz_axis": "along c"}, "Sn2": {"isomer_shift_mm_per_s": 1.97, "quadrupole_splitting_mm_per_s": 0.25, "Vzz_1e21_V_per_m2": -2.73, "asymmetry": 0.74, "Vzz_axis": "at right angles to c"}}, "mean_isomer_shift_mm_per_s": 1.97}, "ground_state": {"method": "r²SCAN", "program": "dft", "energy_above_hull_meV_per_atom": 40, "magnetic_order": "none"}, "notes_on_the_results": {"notes": ["By Löwdin's projections, Sn1's valence shell holds 1.35 s and 2.67 p electrons, of which the p orbital along the axis of Vzz holds 0.89 electrons, and the two across it 0.89 each on average; Sn2's valence shell holds 1.34 s and 2.51 p electrons, of which the p orbital along the axis of Vzz holds 0.87 electrons, and the two across it 0.82 each on average. These counts move charge from anions to cations, so they compare only between sites with like neighbours, and to about 0.03 electron. In our tests an imbalance of under 0.2 electron followed the gradient poorly. In a few test crystals an s electron was worth about +3.6 mm/s of shift, and a p electron −0.4."]}, "run_times": {"this_property": ["r²SCAN single point with electric field gradients (4 atoms, 7,776 k-points): 21 s on 16 vCPUs (AMD EPYC).", "r²SCAN single point with electric field gradients (4 atoms, 2,916 k-points): 31 s on 4 vCPUs (AMD EPYC).", "r²SCAN single point (4 atoms, 1,694 k-points): 23 s on 4 vCPUs (AMD EPYC).", "Together these used 9.2 vCPU-minutes."]}}